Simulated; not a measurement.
{"formula": "Ba2YTi3O8", "space_group": "P4/mmm", "property": "magnetic moments under pressure", "method": {"name": "r²SCAN+U (U = 1.4 eV on Ti), from cells of slightly less and more volume with the shape and atoms relaxed, at 0 K", "program": "dft", "known_error": "In our tests of r²SCAN on three strongly magnetic metals, the net moment's fall with pressure was within 12% of the measured one in two of them, but three times too small in YFe₂, and in 29 crystals whose d ln m/d ln V was 1 or more, another meta-GGA found no magnetic order in half, and typically differed by a factor of two in the rest."}, "notes": ["The remaining notes are on the crystal's structure and ground state.", "r²SCAN+U can choose the wrong magnetic order, or give one to a crystal that really has none.", "A U can give moments to a compound with one d electron that really has none, as it does the metal SrVO₃, and VO₂, whose ions really pair."], "caution": "The crystal's structure or ground state is in some doubt; see the notes after the results.", "structure": {"cell": {"a": 3.964, "c": 11.554}, "sites": [["Ba", "2g", 0, 0, 0.3306], ["Y", "1a", 0, 0, 0], ["Ti", "1d", 0.5, 0.5, 0.5], ["Ti", "2h", 0.5, 0.5, 0.1478], ["O", "2e", 0, 0.5, 0.5], ["O", "2h", 0.5, 0.5, 0.3161], ["O", "4i", 0, 0.5, 0.127]], "relaxed_in": "r²SCAN+U (U = 1.4 eV on Ti)", "starting_structure": "a calculated one from the Materials Project"}, "values": {"log_moment_slope_with_log_volume": 4.01, "hydrostatic_bulk_modulus_GPa": 132}, "ground_state": {"method": "r²SCAN+U", "program": "dft", "energy_above_hull_meV_per_atom": 39, "magnetic_order": "antiferromagnetic", "kind_of_order_is_decided_in_this_method": false}, "notes_on_the_results": {"notes": ["With 2% less and more volume (steps of 0.02 in ln V), and the shape and atoms relaxed, in the same magnetic order, the pressure changes by +2.78 and −2.50 GPa, which is a bulk modulus of 132 GPa. Each 1% of volume changes a by 0.22% and c by 0.56%.", "The integral of the spin density's size, which is 0.14 μB per atom, changes by −7.58% when squeezed and by +8.45% when stretched, so d ln m/d ln V is 4.01.", "The remaining notes are on the crystal's structure and ground state.", "The lowest calculated mixture of competing phases rests on the fitted energy of Ti, with which that metal's compounds are usually off by 0.1 eV for each of its atoms, and seldom by over 0.3. Alloys and other metal-rich compounds of Ti are left out in r²SCAN+U, and one of them might lower the mixture.", "The magnetic order is undecided, since the lowest states are too close to rank with confidence.", "The crystal comes out as a metal with its U, which suits insulators: a U favours moments, and an order of charges or orbitals that would open a gap can be missed."]}, "run_times": {"this_property": ["r²SCAN+U relaxation in a fixed cell, 5 runs (28 atoms, 324 k-points, spin-polarised): from 91 s to 4.0 min (both of those: 4 steps) on 16 vCPUs (AMD EPYC), summing to 12 min."]}}